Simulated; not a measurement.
{"formula": "Cu2CdGeSe2S2", "space_group": "Fmm2", "property": "refractive index and optical absorption", "method": {"name": "r²SCAN by independent particles, moved to HSE06's gap, without excitons, local fields, phonons or spin–orbit coupling", "program": "dft", "known_error": "In our tests on 54 crystals with direct gaps over 1.2 eV, it missed the refractive index measured below the gap by 3% on average, while Abbe numbers were about a quarter too high, and absorption near the edge was often only half the measured."}, "notes": ["The onsets share the error of HSE06's gap. In our tests on 80 compounds of Cu or Ag, HSE06 missed the measured gap by 0.35 eV on average, and was usually too narrow.", "The remaining notes are on the crystal's structure and ground state.", "r²SCAN puts Cu's and Ag's filled d levels too high, so such a compound's gap is typically 0.6 to 1.1 eV too narrow, and can close."], "caution": "Some of these results are doubtful; see the notes after them.", "values": {"refractive_index_at_long_wavelengths": 2.86, "electronic_permittivity": 8.2, "refractive_index_at_589_nm": 3.22, "refractive_index_at_589_nm_by_polarisation": {"along a": 3.11, "along b": 3.21, "along c": 3.33}, "birefringence_at_long_wavelengths": 0.167, "birefringence_at_589_nm": 0.217, "abbe_number": null, "onset_of_direct_absorption_at_1_per_μm_eV": 1.26, "onset_above_band_gap_eV": 0.04, "onset_of_direct_absorption_at_10_per_μm_eV": 2.18, "direct_absorption_at_589_nm_per_μm": 8.8, "efficiency_of_an_ideal_solar_cell_0.5_μm_thick_by_direct_absorption_percent": 31.6}, "structure": {"cell": {"a": 7.944, "b": 7.976, "c": 10.792}, "sites": [["Cu", "8b", 0.25, 0.25, 0], ["Cd", "4a", 0, 0, 0.228], ["Ge", "4a", 0, 0, 0.7329], ["Se", "8c", 0, 0.2324, 0.8714], ["S", "8d", 0.2248, 0, 0.6024]], "relaxed_in": "r²SCAN", "starting_structure": "a calculated one from the Open Quantum Materials Database"}, "ground_state": {"method": "r²SCAN", "program": "dft", "energy_above_hull_meV_per_atom": 16, "magnetic_order": "none"}, "notes_on_the_results": {"notes": ["Every transition is moved up by 0.74 eV, which makes the least direct gap 1.22 eV, as in HSE06. That is also its band gap.", "The transition across r²SCAN's least direct gap, at Γ, is allowed: its Kane energy 2|p|²/m is 1.18 eV, as a mean over polarisations (3.5 along a, 0.00 along b and 0.00 along c). Another strong transition lies only 0.05 eV higher, and isn't counted.", "The polarisations' onsets lie close together: their spread, from where one reaches 1 per μm to where all do, is 0.05 eV.", "Up to 8 eV, the mean ε₂, smoothed, has peaks of 5.9 at 2.6 eV, 8.6 at 4.8 eV, 8.8 at 6.3 eV and 7.9 at 7.3 eV.", "Light of 589 nm lies above the direct gap, so the index there is the real part of a complex one, which we haven't tested and which can change fast with the wavelength. The mean index rises by 0.0207 from 656 to 486 nm, for an Abbe number of 107.1, which doesn't count, since the crystal absorbs at or near those wavelengths.", "Sunlight (AM1.5G) offers 39.0 mA/cm² above the band gap of 1.22 eV, of which a film 500 nm thick on a mirror, with no reflection at its front, absorbs 37.1. With only the radiative loss of a perfect absorber with that gap, a film's efficiency would be 31.6%. That is as uncertain as the absorption near the edge.", "The shift exceeds the gap that it corrects, so the strength of the absorption near the edge is uncertain."]}, "run_times": {"this_property": ["HSE06 single point with band energies (8 atoms, 5×5×5 k-mesh, bands at 2 k-points): 49 s on 16 vCPUs (AMD EPYC).", "r²SCAN single point with independent-particle optics, 2 runs (8 atoms, 200 k-points): 25 s (1 k-point for the optics, 11 empty bands) and 6.9 min (33 empty bands) on 4 vCPUs (AMD EPYC).", "Together these used 42 vCPU-minutes."]}}